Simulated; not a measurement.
{"formula": "Cr3Fe2Si2", "space_group": "R3m", "property": "magnetocrystalline anisotropy and orbital moments", "method": {"name": "r²SCAN with spin–orbit coupling, in the projected form, by second variation, summed by tetrahedra", "program": "dft", "known_error": "On 20 ferromagnetic metals in our tests, given their measured structures and orders, it had the measured easy direction for 16 and the anisotropy constant within a factor of two for 10, but another order can reverse its sign. r²SCAN has no unique form for spins that can tilt. On 60 random magnets with small cells, in the DFT code but with smearing, older PAW data and coarser k-meshes, the spin–orbit part in its multicollinear form, which we trust less, differed from the projected form's by a median of 21%, and had the other sign for 6. In the projected form, second variation came within 10% of self-consistent runs for 56 of the 58 of those that had both."}, "notes": ["The anisotropy is for 0 K, and includes the dipolar energy. We haven't tested the orbital moments against measurements.", "The remaining notes are on the crystal's structure and ground state.", "r²SCAN puts the magnetic metals Cr, Fe and Co too low in energy beside many of their compounds, so one that has been made can seem unstable, most of all where that element is among its competing phases.", "r²SCAN can give a metal moments that are too large, or that the real one lacks, and can choose the wrong order."], "structure": {"cell": {"a": 3.958, "c": 17.356}, "sites": [["Cr", "3a", 0, 0, 0], ["Cr", "3a", 0, 0, 0.2836], ["Cr", "3a", 0, 0, 0.5717], ["Fe", "3a", 0, 0, 0.1416], ["Fe", "3a", 0, 0, 0.718], ["Si", "3a", 0, 0, 0.4246], ["Si", "3a", 0, 0, 0.8555]], "relaxed_in": "r²SCAN", "starting_structure": "a calculated one from the Open Quantum Materials Database"}, "values": {"anisotropy_constant_MJ_per_m3": -0.51, "anisotropy_energy_meV_per_magnetic_atom": -0.05, "easy_plane_at_right_angles_to": "c", "direction_is_clear_of_the_k_point_error": true, "field_that_turns_it_out_of_the_plane_T": 3.7, "spin_magnetisation_T": 0.35, "orbital_moments_μB": {"spins along c": {"Cr1": 0.001, "Cr2": -0.009, "Cr3": 0.002, "Fe1": 0.013, "Fe2": 0.008}, "spins along a": {"Cr1": -0.004, "Cr2": -0.001, "Cr3": 0.004, "Fe1": 0.025, "Fe2": 0.015}}}, "ground_state": {"method": "r²SCAN", "program": "dft", "energy_above_hull_meV_per_atom": 134, "magnetic_order": "ferrimagnetic"}, "notes_on_the_results": {"notes": ["In the calculated order, spins are opposed in all of the Cr2–Cr3 pairs at 2.42 Å and in all of the Cr1–Cr2 pairs at 2.44 Å. An element's sites are numbered as they come in the structure. The real crystal's pattern can be another.", "Spin–orbit coupling is added to the collinear state by second variation. In r²SCAN the spin moments within atomic spheres are Cr1 1.71, Cr2 −1.43, Cr3 1.77, Fe1 −1.00, Fe2 1.10 μB. The magnetic atoms are taken to be those of Cr1, Cr2, Cr3, Fe1 and Fe2.", "The spins lie in the plane at right angles to c. Along c they cost 0.050 meV per magnetic atom more, so K = −0.51 MJ/m³, to within about 0.03 from the k-points and how they are summed.", "In meV per magnetic atom, the energy along a less that along c is made of −0.057 from spin–orbit coupling in second variation with smearing, +0.000 from removing the smearing and +0.007 from the dipolar fields between the atoms (without a sample's shape). Half the change in each element's spin–orbit energy is Cr −0.042, Fe −0.014, Si +0.000. That splits what two elements cause together equally between them, and would add up to the first part if second order were exact.", "Orbital moments are means over a site's atoms, projected on orthogonalised (Löwdin) atomic orbitals, in second variation, and positive where parallel to the atom's spin.", "As a magnet it has no easy axis, and so no magnetic hardness.", "The dipolar part is summed over the spin density of the run without spin–orbit coupling. It leaves out each atom's field on itself, taking an atom to be all the points that lie nearest to it.", "In its projected form, r²SCAN sees the spin density only along the direction that is being tested, so a tilt of the spins away from that direction has no exchange field.", "The finest k-mesh has 13,500 points. The directions' energies are summed on it by tetrahedra, which have no smearing but converge more slowly with the k-mesh. The density, the spin and orbital moments and the elements' shares have a Gaussian smearing of 0.1 eV. The PAW data and the cutoff, of 561 eV, are the defaults of the DFT code."]}, "run_times": {"this_property": ["r²SCAN single point (7 atoms, 500 k-points, spin-polarised): 45 s on 4 vCPUs (Intel Xeon).", "NumPy and SciPy, dipolar sum over the spin density: 6 s on 4 vCPUs (Intel Xeon).", "r²SCAN single point with force-theorem magnetic anisotropy, continued from the converged state, 2 runs (7 atoms, 500 k-points, spin-polarised): 5.7 min (4,000-point k-mesh for the non-self-consistent bands) and 13 min (13,500-point k-mesh for the non-self-consistent bands) on 4 vCPUs (Intel Xeon).", "Together these used 79 vCPU-minutes."]}}